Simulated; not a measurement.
{"formula": "Li6CoO4", "space_group": "P4_2/nmc", "property": "relaxed structure and formation energy", "method": {"name": "r²SCAN+U (U = 2.3 eV on Co)", "program": "dft", "known_error": "On oxides and halides with a U in our tests, it missed measured formation enthalpies by 0.03 eV per atom and volumes by 1% on average. Its competing phases and elements may have used one too. Put on one zero, their energies agreed within 0.13 meV per atom in nine of ten, but about one magnetic run in fifty ended in another state."}, "notes": ["A learned potential took the relaxation's first steps, and DFT finished it. No distortion of lower symmetry was looked for, except any that an order of spins or orbitals brings, so the crystal may be unstable against one.", "The hull is built from a list of measured and predicted phases of these elements, in the same method. Most of those were relaxed by a learned potential and then loosely by DFT, which in a few left the potential's cell as it was.", "The energies of the metals with a U, and of O₂, F₂ and Cl₂, each have a shift that is fitted to measured formation enthalpies.", "A label such as Li1 counts that element's sites, in the structure's order.", "The formation energy is relative to bcc Li, Co's fitted energy and O₂'s fitted energy.", "Our list of phases has no other structure of this formula, so none was compared.", "Its gap is called direct or indirect in the zone of the magnetic cell, which is twice as large as the crystal's primitive cell and folds its bands.", "In our tests on oxides, the gap in r²SCAN with a U missed measured ones by 0.5 eV on average, and was about as often too wide as too narrow.", "r²SCAN+U can choose the wrong magnetic order, or give one to a crystal that really has none."], "caution": "Some of these results are doubtful; see the notes after them.", "values": {"formation_energy_eV_per_atom": -1.903, "energy_above_hull_meV_per_atom": 0, "band_gap_eV": 3.45, "gap_is_direct": true, "least_direct_gap_eV": 3.45, "density_g_per_cm3": 2.8, "volume_Å3_per_atom": 8.88, "magnetic_order": "antiferromagnetic", "kind_of_order_is_decided_in_this_method": true, "net_moment_μB_per_formula_unit": 0.0, "dimensions_of_bonding": 3, "is_polar": false, "nearest_neighbours_Å": {"Li–O": 1.89, "Co–O": 1.99}, "neighbours": {"Li1": "4 O (2 at 1.89 and 2 at 1.95 Å) [LiO₄ tetrahedron, angles 104 to 111°]", "Li2": "4 O (2 at 1.95 and 2 at 2.09 Å) [LiO₄ tetrahedron, angles 98 to 132°]", "Co": "4 O at 1.99 Å [CoO₄ tetrahedron, angles 105 to 120°]", "O": "6 Li (1 at 1.89, 3 at 1.95 and 2 at 2.09 Å) and 1 Co at 1.99 Å"}, "shortest_distances_of_other_pairs_Å": {"Li–Li": 2.31, "Li–Co": 2.59}, "lowest_mixture_of_other_formulas": [{"formula": "Li2O", "space_group": "Fm-3m", "share_of_atoms": 0.727, "formation_energy_eV_per_atom": -2.031, "structure_is_from": "the Materials Project"}, {"formula": "LiCoO2", "space_group": "R-3m", "share_of_atoms": 0.242, "formation_energy_eV_per_atom": -1.699, "structure_is_from": "the Materials Project"}, {"formula": "Co", "share_of_atoms": 0.03}], "energy_above_that_mixture_meV_per_atom": -14}, "structure": {"origin_choice": 2, "cell": {"a": 6.503, "c": 4.622}, "sites": [["Li", "4d", 0.25, 0.25, 0.2055], ["Li", "8f", 0.5318, 0.4682, 0.25], ["Co", "2a", 0.75, 0.25, 0.75], ["O", "8g", 0.25, 0.0142, 0.4666]], "relaxed_in": "r²SCAN+U (U = 2.3 eV on Co)", "before_relaxation": {"source": "a calculated one from the Materials Project", "space_group": "P4_2/nmc", "origin_choice": 2, "cell": {"a": 6.474, "c": 4.607}, "sites": [["Li", "4d", 0.25, 0.25, 0.2016], ["Li", "8f", 0.5321, 0.4679, 0.25], ["Co", "2a", 0.75, 0.25, 0.75], ["O", "8g", 0.25, 0.014, 0.4642]]}}, "measured": ["The measured voltage against the metal of its Li atoms is about 3.3 V, on the first plateau, where cobalt is oxidised, by galvanostatic charging at 40 mA/g, on a powder (Song et al., Advanced Science, 2024)."], "notes_on_the_results": {"notes": ["Through its 4 O, Li1 shares edges with 6 Li, and corners with 8 Li (Li–O–Li 104 to 122°) and 4 Co. Through its 4 O, Li2 shares edges with 4 Li and 1 Co, and corners with 12 Li (Li–O–Li 93 to 165°) and 2 Co. Through its 4 O, Co shares edges with 4 Li, and corners with 16 Li.", "The relaxed crystal is itself among the listed phases, one from the Materials Project, and the Materials Project or the COD lists a sample in its space group.", "The lowest calculated mixture of competing phases rests on the fitted energy of Co, with which that metal's compounds are usually off by 0.1 eV for each of its atoms, and seldom by over 0.3. Alloys and other metal-rich compounds of Co are left out in r²SCAN+U, and one of them might lower the mixture.", "Occupations of the d shells' natural orbitals, out of 1 for each spin, with U = 2.3 eV on Co: Co, majority 1.00 × 2, 0.99 × 3 and minority 0.99 × 2, 0.13, 0.10 × 2.", "The electrons with a U may settle in several states, and this is the lowest that a search found in this cell."]}, "run_times": {"relaxation_and_ground_state": ["r²SCAN+U single point, 10 runs (spin-polarised): from 11 s (22 atoms, 48 k-points) to 17 s (22 atoms, 48 k-points, light settings) on 4 vCPUs (AMD EPYC), summing to 2.2 min.", "r²SCAN+U single point, 9 runs (spin-polarised): from 9 s (44 atoms, 3×3×3 k-mesh, light settings) to 23 s (44 atoms, 96 k-points) on 16 vCPUs (AMD EPYC), summing to 1.9 min.", "r²SCAN+U search for the lowest filling of the orbitals, 2 runs (spin-polarised, light settings): 14 s (44 atoms, 2×2×2 k-mesh) and 58 s (22 atoms, 16 k-points) on 4 vCPUs (AMD EPYC).", "r²SCAN+U relaxation (22 atoms, 48 k-points, spin-polarised, 6 steps): 11 s on 16 vCPUs (AMD EPYC).", "r²SCAN+U single point (22 atoms, 48 k-points, light settings): 6 s on 4 vCPUs (AMD EPYC).", "r²SCAN+U single point with band energies, 2 runs (44 atoms, 96 k-points, spin-polarised): 16 s (bands at 3 k-points) and 28 s (bands at 44 k-points) on 16 vCPUs (AMD EPYC).", "Together these used 58 vCPU-minutes."]}}